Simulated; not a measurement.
{"formula": "Al3BC3", "space_group": "P6_3/mmc", "property": "electronic permittivity and Born charges", "method": {"name": "HSE06 perturbation theory, with the ions held, on the structure from r²SCAN", "program": "dft", "known_error": "In our tests of HSE06 on 19 crystals without moments, the electronic permittivity was typically 2% from the measured one, and at worst 35% too low."}, "notes": ["The indices and the reflectance, at normal incidence, hold well below the gap and above the vibrations, and the polarisability is by Clausius and Mossotti's relation. A single permittivity is a mean over directions, and the single index and the reflectance follow from the mean electronic permittivity. The principal indices are listed lowest first, and the birefringence is their spread.", "Tensors have x along a and y in the plane of a and b, and a Born tensor is that of the atom at its site's listed position, with a row for each direction of the field. An element's sites are numbered in the structure's order.", "The structure's stability wasn't tested in HSE06.", "The remaining notes are on the crystal's structure and ground state.", "The gap in r²SCAN is typically 20 to 30% too narrow, by our tests."], "caution": "The crystal's structure or ground state is in some doubt; see the notes after the results.", "values": {"electronic_permittivity": 5.99, "refractive_index": 2.45, "principal_refractive_indices": [2.28, 2.28, 2.752], "birefringence": 0.472, "reflectance_below_the_gap": 0.176, "electronic_polarisability_Å3_per_formula_unit": 11.8, "electronic_permittivity_tensor": [[5.2, 0, 0], [0, 5.2, 0], [0, 0, 7.57]], "born_charges_e": [{"site": "Al1", "mean": 2.7, "tensor": [[2.48, 0, 0], [0, 2.48, 0], [0, 0, 3.15]]}, {"site": "Al2", "mean": 2.48, "tensor": [[2.44, 0, 0], [0, 2.44, 0], [0, 0, 2.55]]}, {"site": "B", "mean": 1.37, "tensor": [[-0.01, 0, 0], [0, -0.01, 0], [0, 0, 4.14]]}, {"site": "C1", "mean": -3.08, "tensor": [[-2.71, 0, 0], [0, -2.71, 0], [0, 0, -3.8]]}, {"site": "C2", "mean": -2.98, "tensor": [[-2.32, 0, 0], [0, -2.32, 0], [0, 0, -4.29]]}]}, "structure": {"cell": {"a": 3.411, "c": 15.781}, "sites": [["Al", "2b", 0, 0, 0.25], ["Al", "4f", "1/3", "2/3", 0.1222], ["B", "2a", 0, 0, 0], ["C", "2c", "1/3", "2/3", 0.25], ["C", "4e", 0, 0, 0.091]], "relaxed_in": "r²SCAN", "starting_structure": "a calculated one from the Materials Project"}, "ground_state": {"method": "r²SCAN", "program": "dft", "energy_above_hull_meV_per_atom": 6, "magnetic_order": "none"}, "notes_on_the_results": {"notes": ["The remaining notes are on the crystal's structure and ground state.", "The crystal lies 6 meV per atom above another structure of this formula, one from the Materials Project in space group P6_3cm."]}, "run_times": {"this_property": ["HSE06 single point (14 atoms, 50 k-points): 6 s on 16 vCPUs (AMD EPYC).", "HSE06 DFPT permittivity and Born charges with their ground state (14 atoms, 50 k-points, further k-points of its own for the field's response): 20 s on 16 vCPUs (AMD EPYC).", "Together these used 6.9 vCPU-minutes."]}}